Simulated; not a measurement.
{"formula": "Ca4Cu3Zn2As5", "space_group": "P6_3/mmc", "property": "refractive index and optical absorption", "method": {"name": "r²SCAN by independent particles, moved to HSE06's gap, without excitons, local fields, phonons or spin–orbit coupling", "program": "dft"}, "notes": ["Optical spectrum by independent particles, in the DFT code with r²SCAN, without excitons, local fields, phonons or spin–orbit coupling. Every transition is moved up by 0.45 eV, which makes the least direct gap 0.60 eV, as in HSE06. That is also its band gap."], "caution": "Some of these results are doubtful; see the notes after them.", "structure": {"cell": {"a": 4.156, "c": 37.765}, "sites": [["Ca", "4e", 0, 0, 0.0923], ["Ca", "4e", 0, 0, 0.1974], ["Cu", "2c", "1/3", "2/3", 0.25], ["Cu", "4f", "1/3", "2/3", 0.6442], ["Zn", "4f", "1/3", "2/3", 0.0243], ["As", "2d", "1/3", "2/3", 0.75], ["As", "4f", "1/3", "2/3", 0.1449], ["As", "4f", "1/3", "2/3", 0.5444]], "relaxed_in": "r²SCAN", "starting_structure": "a guess, made by putting other elements into another crystal's structure, and relaxing or resizing it with learned potentials"}, "values": {"refractive_index_at_589_nm": null, "onset_of_direct_absorption_at_1_per_μm_eV": null}, "ground_state": {"method": "r²SCAN", "program": "dft", "energy_above_hull_meV_per_atom": 0, "magnetic_order": "none"}, "notes_on_the_results": {"notes": ["The unshifted direct gap is under 0.15 eV. The dipoles grow as one over that gap, and a shift doesn't shrink them, so the absorption near the edge can be far too high. So none of the figures in these notes is given as a value.", "The transition across r²SCAN's least direct gap, at Γ, is forbidden or nearly so: its Kane energy 2|p|²/m is under 0.01 eV. The first one at that point whose mean Kane energy is 1 eV or more lies 0.81 eV higher.", "Averaged over polarisations, absorption reaches 1 per μm (10⁴ cm⁻¹) at 1.66 eV, which is 1.07 eV above the band gap of 0.60 eV, and 10 per μm at 2.44 eV. At 589 nm (2.10 eV) it is 5.5 per μm. Direct absorption that is under 1 per μm, but can still matter in a thick piece, begins at the least direct gap of 0.60 eV.", "Some polarisation reaches 1 per μm at 1.48 eV, and at 2.43 eV all of them do, a spread of 0.95 eV. By axis, it is first reached at 1.48 eV across c and 2.43 eV along c.", "Up to 8 eV, the mean ε₂, smoothed by 0.1 eV, has peaks of 20 at 3.1 eV, 14 at 4.3 eV and 8.5 at 6.3 eV.", "With the ions held, the mean permittivity is 10.89 in the static limit, for a long-wave index of 3.30 and a birefringence of 0.244. At 589 nm the mean refractive index is 4.05 (4.17 across c and 3.81 along c), with a birefringence of 0.369. That photon's energy lies above the direct gap, so the index there is the real part of a complex one, and can change fast with the wavelength. The mean index rises by 1.0237 from 656 to 486 nm, for an Abbe number of 3.0, which doesn't count, since the crystal absorbs at or near those wavelengths.", "Sunlight (AM1.5G) offers 62.5 mA/cm² above the band gap of 0.60 eV, of which a film 500 nm thick on a mirror, with no reflection at its front, absorbs 29.2. With only the radiative loss of a perfect absorber with that gap, the film's efficiency would be 8.2%.", "The shift exceeds the gap that it corrects, so the strength of the absorption near the edge is uncertain.", "The remaining notes are on the crystal's structure and ground state.", "In r²SCAN, a gap as narrow as this crystal's is often half the real one, or less."], "on_the_method": {"known_error": "Our tests don't cover a spectrum that fails its checks."}}, "run_times": {"this_property": ["HSE06 single point with band energies, 2 runs (28 atoms, 49 k-points): 3.0 min (bands at 3 k-points) and 3.0 min (bands at 6 k-points) on 32 vCPUs (Intel Xeon).", "r²SCAN single point with independent-particle optics (28 atoms, 81 k-points, 344 bands, k·p interpolation between the k-points): 4.5 min on 4 vCPUs (AMD EPYC).", "r²SCAN single point with independent-particle optics (28 atoms, 81 k-points, 1 k-point for the optics, 74 empty bands): 91 s on 4 vCPUs (AMD EPYC).", "Together these used 3.6 vCPU-hours."]}}